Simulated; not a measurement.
{"formula": "Hf2Fe5AlB2", "space_group": "P4/mbm", "property": "orbital make-up of the electronic states", "method": {"name": "r²SCAN, with Löwdin's projections of the states", "program": "our DFT code", "known_error": "In our tests on 61 crystals, our DFT code and VASP agreed within 0.05 eV on a centre and 1 point on a share nine times in ten, but another choice of orbitals often changes a share by 10 to 60% of itself, and typically moves a centre by 0.1 eV, or by 0.3 for an early metal's d and 0.7 for a metal's p."}, "notes": ["Our DFT code projects the states on free atoms' orbitals, made orthogonal by Löwdin's method, and our own script averages over energy, so counts and shares are approximate.", "A shell's centre is the mean energy of the middle 80% of its filled states, over all its element's atoms, and its marks are the means around their 10% and 90% points. Its count includes its share of the bonds, so a formally empty shell has one too.", "Energies are from the Fermi level, and states are counted down to −12 eV, or −17 for Hf 5d, Al 3p and B 2p. A shell may have gaps between its marks, so its centre is a mean and needn't be a level. Weight in a distant band can pull a mark far out, and the centre too.", "Densities of states are of both spins, and are converged to about 5%, except beside narrow peaks and in dips. Those at the Fermi level are averaged over about 0.1 eV, so beside a steep edge they take in its tail.", "The rest of the states lies in shells that aren't named, such as most elements' outer s, or in no orbital, as between the atoms. Most metals' empty p shells aren't projected on, so their neighbours' counts and shares take in part of that weight.", "These states are calculated without spin–orbit coupling, which would split Hf 5d.", "The remaining notes are on the crystal's structure and ground state.", "r²SCAN puts the magnetic metals Cr, Fe and Co too low in energy beside many of their compounds, so one that has been made can seem unstable, most of all where that element is among its competing phases.", "r²SCAN can give a metal moments that are too large, or that the real one lacks, and can choose the wrong order."], "caution": "The crystal's structure or ground state is in some doubt; see the notes after the results.", "structure": {"cell": {"a": 8.642, "c": 3.103}, "sites": [["Hf", "4g", 0.1765, 0.6765, 0], ["Fe", "2c", 0, 0.5, 0.5], ["Fe", "8j", 0.0675, 0.2222, 0.5], ["Al", "2a", 0, 0, 0], ["B", "4g", 0.38, 0.88, 0]], "relaxed_in": "r²SCAN", "starting_structure": "a calculated one from the Alexandria database"}, "values": {"filled_shells": {"Hf 5d": {"electrons_per_atom": 3.1, "centre_eV": -2.94, "lower_mark_eV": -6.5, "upper_mark_eV": -0.9}, "Fe 3d": {"electrons_per_atom": 6.9, "centre_eV": -2.2, "lower_mark_eV": -4.3, "upper_mark_eV": -0.6}, "Al 3p": {"electrons_per_atom": 2.5, "centre_eV": -3.41, "lower_mark_eV": -6.7, "upper_mark_eV": -1.2}, "B 2p": {"electrons_per_atom": 2.7, "centre_eV": -4.07, "lower_mark_eV": -6.4, "upper_mark_eV": -1.7}}, "states_at_the_fermi_level_per_eV_per_atom": 0.61, "mean_states_per_eV_per_atom_in_ranges_from_the_fermi_level": {"−1.5 to 0 eV": 0.91, "−0.3 to 0 eV": 0.65, "0 to 0.3 eV": 0.65, "0 to 1.5 eV": 0.64}, "shares_at_the_fermi_level_percent": {"Fe 3d": 85, "Hf 5d": 6, "B 2p": 3, "Al 3p": 1, "the rest": 5}, "states_at_the_fermi_level_per_eV_per_atom_of_its_element": {"Hf 5d": 0.19, "Fe 3d": 1.04, "Al 3p": 0.084, "B 2p": 0.08}}, "ground_state": {"method": "r²SCAN", "program": "our DFT code", "energy_above_hull_meV_per_atom": 164, "magnetic_order": "ferromagnetic", "kind_of_order_is_decided_in_this_method": false}, "notes_on_the_results": {"notes": ["Within 1.5 eV of the Fermi level the density of states, per eV and atom and averaged over about 0.1 eV, is highest (1.52) at the lower end of that range. Within 1.5 eV of the Fermi level it is lowest (0.43) at +0.55 eV.", "The remaining notes are on the crystal's structure and ground state.", "The search of magnetic orders also led to another form, with space group P4/mbm and 11.69 Å³ per atom, which is 4 meV per atom lower.", "The magnetic order is undecided, since the lowest states are too close to rank with confidence."]}, "run_times": {"this_property": ["Our DFT code, r²SCAN single point with density of states (20 atoms, 176 k-points, 1,344-point k-mesh for the density of states, spin-polarised): 3.6 min on 16 vCPUs (Intel Xeon)."]}}